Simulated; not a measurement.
{"formula": "La2O2Te", "space_group": "I4/mmm", "property": "point defect", "of": {"defect": "O on Te's site"}, "method": {"name": "r²SCAN supercell at one k-point, searched from several starting structures in PBEsol, relaxed in VASP, given its energies by single points in our DFT code, corrected for its size, and set against HSE06's band edges", "program": "VASP 6.6.1 for the supercells' structures, with our DFT code for their energies, our DFT code for the band edges and the permittivity, and pydefect 0.10.1 for the correction", "known_error": "This sort of defect wasn't checked systematically, but donors' levels deeper than 0.1 eV were 0.4 eV from measured ones on average, and anion vacancies' 0.6 eV; formation energies were 0.5 eV off for Schottky and Frenkel pairs, nearly all in halides, and a like calculation of neutral oxygen vacancies was 0.8 eV off. All those tests but the oxygen vacancies' had VASP's energies for the supercells, and not our DFT code's. The cells weren't relaxed again in our DFT code, which would usually change the energies only slightly."}, "notes": ["Charges from +2 to −2 were calculated, in a supercell of 60 atoms whose images lie 11.7 Å apart. There, at one mean-value k-point, away from Γ, VASP relaxed 17 defect structures with PBEsol, and then, with r²SCAN, the best at each charge that the defect held. A relaxation stops, often at its first step in the second functional, once it is predicted to gain under 4 meV more in the first or 8 meV in the second, and that gain is counted. One that runs out of steps may have up to 50 meV left. The size correction (after Kumagai and Oba) uses a static permittivity of 16 to 24 by axis.", "O₂ is taken as no richer than at 1000 K and 1 bar, and all else is at 0 K.", "The remaining notes are on the crystal's structure and ground state.", "The gap in r²SCAN is typically 20 to 30% too narrow, by our tests.", "With spin–orbit coupling a gap in r²SCAN is usually too narrow, so it needn't be nearer the real one than the gap without."], "caution": "Some of these results are doubtful; see the notes after them.", "values": {"host_band_gap_eV": 2.78, "stable_charges": [2, 0, -1], "transition_levels": [{"charges": "+2/0", "above_valence_band_eV": null, "below_conduction_band_eV": null}, {"charges": "0/-1", "above_valence_band_eV": 2.47, "below_conduction_band_eV": 0.31}], "formation_energy_with_fermi_level_at_valence_band_top_eV": {"+2": null, "0": 1.8, "-1": 4.27, "-2": 7.19}, "formation_energy_with_fermi_level_in_mid_gap_eV": 1.8, "growth_for_these_energies": {"favours_the_defect": "most", "chemical_potentials_from_elements_at_0_K_eV": {"O": -2.2, "Te": -0.3}, "in_equilibrium_with": ["solid La₂O₃ from the Materials Project"]}, "opposite_growth": {"chemical_potentials_from_elements_at_0_K_eV": {"O": -5.63, "Te": -2.08}, "in_equilibrium_with": ["solid La₂Te₃ (structure by analogy)"], "adds_to_formation_energy_eV": 1.64}, "unpaired_electrons": {"+2": null, "0": 0, "-1": 1}}, "structure": {"cell": {"a": 4.131, "c": 13.159}, "sites": [["La", "4e", 0, 0, 0.3409], ["O", "4d", 0, 0.5, 0.25], ["Te", "2a", 0, 0, 0]], "relaxed_in": "r²SCAN", "starting_structure": "a measured one from the Crystallography Open Database"}, "ground_state": {"method": "r²SCAN", "program": "our DFT code", "energy_above_hull_meV_per_atom": 0, "magnetic_order": "none"}, "notes_on_the_results": {"notes": ["Aligned by the mean electrostatic potential, HSE06's valence-band top lies 0.24 eV below r²SCAN's, and its conduction-band bottom 0.06 eV above r²SCAN's, whose gap is 2.47 eV with the supercell's settings. These values leave out spin–orbit coupling, which narrows the ground state's gap by 0.19 eV. Unless it is said below, a deep level stays put while those edges move, so its depth changes by that edge's shift.", "The formation energies and levels are from single points in our DFT code with r²SCAN, at the same k-point, on the structures that VASP relaxed: the perfect cell's and the defect's at charges of +2, +1, 0, −1 and −2, and also as the trapped hole distorts it. The elements' energies are our DFT code's too, as the chemical potentials are. The structures, the spins, the orbitals that decide which states count and the relaxation that follows a capture are VASP's. So are r²SCAN's own gap and band edges above.", "At a charge of 0, it has 2 La at 2.24 Å, 2 Te at 3.32 Å and 4 O at 3.58 Å, where Te had 8 La at 3.59 Å, 8 O at 3.88 Å and 4 Te at 4.13 Å (of which 6 La are now 4.00 to 5.12 Å away, 4 O are now 4.74 Å away and 2 Te are now 5.16 Å away), and lies 1.7 Å off the site. At a charge of −1, with one unpaired electron and 44% of the atoms' spin on two La and one O, it has 2 La at 2.19 Å, 2 Te at 3.31 Å and 4 O at 3.61 Å, where Te had 8 La at 3.59 Å, 8 O at 3.88 Å and 4 Te at 4.13 Å (of which 6 La are now 4.06 to 5.23 Å away, 4 O are now 4.87 Å away and 2 Te are now 5.48 to 5.51 Å away), and lies 1.8 Å off the site. At a charge of +2, it has 2 Te at 2.08 to 4.06 Å, 4 La at 2.55 to 3.40 Å and 2 O at 3.30 Å, where Te had 8 La at 3.59 Å, 8 O at 3.88 Å and 4 Te at 4.13 Å (of which 4 La are now 5.09 to 5.55 Å away, 6 O are now 4.21 to 5.41 Å away and 2 Te are now 4.95 to 6.11 Å away), and lies 2.3 Å off the site.", "At a charge of −2 it or the atoms near it can rearrange, but the best such structure that was found misses being stable by 0.14 eV where it comes nearest: it has 2 La at 2.15 Å, 2 Te at 3.27 Å and 4 O at 3.65 Å, where Te had 8 La at 3.59 Å, 8 O at 3.88 Å and 4 Te at 4.13 Å (of which 6 La are now 4.14 to 5.38 Å away, 4 O are now 5.02 Å away and 2 Te are now 5.69 to 5.73 Å away), and lies 2.0 Å off the site.", "The following capture's numbers are only for information, and aren't settled, since one of its two states is never stable. At a charge of +1 the defect can capture an electron from the conduction-band bottom, which frees 2.30 eV. The atoms then move, by 4.3 amu^½ Å in mass-weighted distance, and give 0.81 eV to phonons, so the emission peaks at 1.49 eV. Of that relaxation, 0.17 eV is the correction for the cell's size, mostly for the ions' polarisation beyond it. The motion and its forces are only those within the cell. By the forces that set off that motion, the phonons' mean energy is 29 meV, and so the Huang–Rhys factor is 28. That makes the band 0.36 eV wide at half its height in the cold, and 0.50 eV at 300 K. The two states' parabolas cross 0.69 eV up, which is the classical barrier to capture without light. Any error in HSE06's gap passes into these energies. This capture is at the level (+1/0), 0.48 eV above the valence-band top and 2.30 eV below the conduction-band bottom. That isn't among the levels above, since the state at a charge of +1 didn't come out stable. In that state the hole traps itself. 36% of its orbital is on one O, with 42% in all on two Te, up to 6.6 Å away. The O's 2 bonds to La, of 2.24 Å, lengthen by 0.09 Å. The O moves 0.52 Å relative to those neighbours. Of the atoms that hold it, one O and one Te close from 3.32 to 2.74 Å.", "Much of the conduction-band bottom lies on La, whose 4f levels r²SCAN misplaces, so the defect's levels are less sure than usual.", "With the Fermi level at the valence-band top, the formation energy is 1.33 eV at a charge of +1. By these runs that charge is never stable.", "At a charge of +2 it has moved so far that it is really an interstitial beside a vacancy. An electron that might trap itself beside it wasn't sought. Only the nearest neighbours are listed, so longer bonds may be left out. HSE06 often makes so wide a gap too narrow, by a few tenths of an eV or, in the widest, by over 2 eV, so levels may lie further from one edge or both than is given, and one just inside the true gap may be missed. The edges' error also passes into the formation energies of charged states, and of those with a shallow or localised carrier.", "With two or more holes, this defect may have a lower structure than the search found, since the atoms around it can then bond or move in more ways than were tried. So the values that this is likeliest to change aren't given, and the others are for the structures that were found."]}, "run_times": {"this_property": ["Our DFT code, r²SCAN single point, 8 runs: from 5 s (5 atoms, 100 k-points) to 2.5 min (60 atoms, 1 k-point, spin-polarised, charged cell) on 4 vCPUs, summing to 11 min.", "Our DFT code, HSE06 single point with band energies (5 atoms, 147 k-points, bands at 4 k-points): 54 s on 16 vCPUs (AMD EPYC).", "Our DFT code, r²SCAN single point with band energies, 2 runs (5 atoms, 147 k-points): 6 s (bands at 4 k-points) and 12 s (bands at 22 k-points) on 4 vCPUs.", "Our DFT code, r²SCAN DFPT Γ-point phonons, permittivity and Born charges with their ground state (5 atoms, 147 k-points, further k-points of its own for the field's response): 46 s on 4 vCPUs (AMD EPYC).", "pydefect, finite-size charge corrections, 21 runs: 2 to 3 s each on 4 vCPUs, summing to 45 s.", "Its runs, timed or not, include those on the perfect crystal, and any on an element, but not those behind its hull of competing phases."]}}